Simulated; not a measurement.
{"formula": "Sr4Zn3Sb8", "space_group": "I-42m", "property": "band gap", "method": {"name": "HSE06, without phonons or spin–orbit coupling", "program": "dft", "known_error": "In our tests HSE06 closed several narrow gaps, of up to 0.3 eV, and an optical one of 0.75 eV. A zero can also be false where the real crystal has a lower symmetry."}, "structure": {"cell": {"a": 6.158, "c": 22.743}, "sites": [["Sr", "8i", 0.2463, 0.2463, 0.127], ["Zn", "2a", 0, 0, 0], ["Zn", "4c", 0, 0.5, 0], ["Sb", "4d", 0, 0.5, 0.25], ["Sb", "4e", 0, 0, 0.2512], ["Sb", "8i", 0.2455, 0.2455, 0.4305]], "relaxed_in": "r²SCAN+rVV10", "starting_structure": "a calculated one, made by putting other elements into a structure from the Materials Project or the Crystallography Open Database and relaxing it with the learned potential PET-OMat"}, "values": {"band_gap_eV": 0.0, "band_gap_with_spin_orbit_eV": null}, "ground_state": {"method": "r²SCAN+rVV10", "program": "dft", "energy_above_hull_meV_per_atom": 43, "band_gap_eV": 0.0, "band_gap_with_spin_orbit_eV": 0.0, "magnetic_order": "none"}, "notes_on_the_results": {"notes": ["HSE06 with spin–orbit coupling wasn't run, since so plain a metal would have no gap with it either."]}, "run_times": {"this_property": ["HSE06 single point with band energies (15 atoms, 75 k-points, bands at 9 k-points): 55 s on 16 vCPUs (AMD EPYC)."]}}